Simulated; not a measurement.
{"formula": "Y3Rh4In7", "space_group": "C2/m", "property": "plasma frequency and Fermi velocity", "method": {"name": "r²SCAN", "program": "The DFT code and BoltzTraP2 26.3.1", "known_error": "In our tests on 28 metals, its plasma frequencies missed the measured ones by 13% in the median and were mostly too high, most of all in the magnets Fe and FeSn, at 1.7 and 2.6 times the measured."}, "notes": ["The sums over the Fermi surface are at 300 K, without spin–orbit coupling. The plasma frequency is Drude's, unscreened. All electrons are taken to have one mean free path λ, which isn't calculated. Correlations that make electrons heavier are left out."], "caution": "Some of these results are doubtful; see the notes after them.", "structure": {"cell": {"a": 16.105, "b": 4.438, "c": 9.897, "beta": 122.32}, "sites": [["Y", "2a", 0, 0, 0], ["Y", "4i", 0.3053, 0, 0.2931], ["Rh", "4i", 0.113, 0, 0.8309], ["Rh", "4i", 0.3304, 0, 0.7205], ["In", "2c", 0, 0, 0.5], ["In", "4i", 0.1612, 0, 0.4254], ["In", "4i", 0.3162, 0, 0.9739], ["In", "4i", 0.4938, 0, 0.7157]], "relaxed_in": "r²SCAN", "starting_structure": "a calculated one from the Alexandria database"}, "values": {"plasma_frequency_eV": 3.5, "rms_fermi_velocity_1e5_m_per_s": 4.52, "resistivity_times_mean_free_path_1e-16_ohm_m2": 19.3, "lowest_plasma_frequency_eV": 2.42, "highest_plasma_frequency_eV": 4.57, "resistivity_times_mean_free_path_along_best_axis_1e-16_ohm_m2": 11.9, "resistivity_times_mean_free_path_along_worst_axis_1e-16_ohm_m2": 37.0}, "ground_state": {"method": "r²SCAN", "program": "dft", "energy_above_hull_meV_per_atom": 69, "magnetic_order": "none"}, "notes_on_the_results": {"notes": ["The plasma frequency is 4.57 eV along b, 3.15 at 6° from the normal to the bc plane and 2.42 at 6° from c, with a root mean square of 3.50. On their own k-mesh, these sums have 0.49 states per eV and atom at the Fermi level.", "The resistivity times λ is 11.9 × 10⁻¹⁶ Ω m² along b, 22.4 normal to the bc plane and 37.0 along c, with a harmonic mean of 19.3.", "A check of the slopes at some points suggests that the interpolation makes the plasma frequency about 4% too low."]}, "run_times": {"this_property": ["r²SCAN single point with band energies, 24 runs (14 atoms, 144 k-points): from 10 s (bands at 85 k-points) to 2.1 min (bands at 1,184 k-points) on 16 vCPUs, summing to 21 min.", "BoltzTraP2, band interpolation and Boltzmann transport, 4 runs (14 atoms, 9 bands): from 3 s (85 irreducible k-points) to 10 s (1,453 irreducible k-points) on 4 vCPUs (AMD EPYC), summing to 21 s.", "BoltzTraP2, band interpolation and Boltzmann transport, 2 runs (14 atoms, 9 bands): 43 s (4,212 irreducible k-points) and 6.7 min (11,845 irreducible k-points) on 32 vCPUs (Intel Xeon).", "Together these used 9.5 vCPU-hours."]}}